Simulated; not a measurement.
{"formula": "MgSnO3", "space_group": "R3c", "property": "refractive index and optical absorption", "method": {"name": "r²SCAN by independent particles, moved to HSE06's gap, without excitons, local fields, phonons or spin–orbit coupling", "program": "dft", "known_error": "In our tests on 54 crystals with direct gaps over 1.2 eV, it missed the refractive index measured below the gap by 3% on average, while Abbe numbers were about a quarter too high, and absorption near the edge was often only half the measured."}, "notes": ["The remaining notes are on the crystal's structure and ground state.", "The gap in r²SCAN is typically 20 to 30% too narrow, by our tests."], "structure": {"cell": {"a": 5.239, "c": 14.04}, "sites": [["Mg", "6a", 0, 0, 0], ["Sn", "6a", 0, 0, 0.209], ["O", "18b", 0.0355, 0.3634, 0.2741]], "relaxed_in": "r²SCAN", "starting_structure": "a calculated one from the Alexandria database"}, "values": {"refractive_index_at_long_wavelengths": 1.87, "electronic_permittivity": 3.5, "refractive_index_at_589_nm": 1.9, "refractive_index_at_589_nm_by_polarisation": {"across c": 1.91, "along c": 1.89}, "birefringence_at_long_wavelengths": 0.024, "birefringence_at_589_nm": 0.024, "abbe_number": 36, "onset_of_direct_absorption_at_1_per_μm_eV": 4.29, "onset_above_band_gap_eV": 0.15, "onset_of_direct_absorption_at_10_per_μm_eV": 4.98, "direct_absorption_at_589_nm_per_μm": 0, "efficiency_of_an_ideal_solar_cell_0.5_μm_thick_by_direct_absorption_percent": 0.0}, "ground_state": {"method": "r²SCAN", "program": "dft", "energy_above_hull_meV_per_atom": 6, "magnetic_order": "none"}, "notes_on_the_results": {"notes": ["Every transition is moved up by 0.96 eV, which makes the least direct gap 4.27 eV, as in HSE06. The band gap in HSE06 is 4.14 eV, and without phonons nothing is absorbed between the two.", "The transition across r²SCAN's least direct gap, at Γ, is allowed: its Kane energy 2|p|²/m is 2.6 eV, as a mean over polarisations (4.0 across c and 0.00 along c). That is summed over the 2 transitions within about 0.03 eV of the lowest. Another strong transition lies only 0.08 eV higher, and isn't counted.", "The polarisations' onsets lie close together: their spread, from where one reaches 1 per μm to where all do, is 0.06 eV.", "Up to 11 eV, the mean ε₂, smoothed, has peaks of 2.8 at 8.1 eV and 5.1 at 10.5 eV.", "The onsets share the error of HSE06's gap. In our tests on crystals other than halides to which it gave 4 to 6 eV, HSE06 missed 14 measured band gaps by 0.4 eV on average, nearly always too narrow, and 28 edges of absorption by as much, either way."]}, "run_times": {"this_property": ["HSE06 single point with band energies (10 atoms, 4×4×4 k-mesh, bands at 2 k-points): 21 s on 16 vCPUs (AMD EPYC).", "r²SCAN single point with independent-particle optics, 2 runs (10 atoms, 162 k-points): 10 s (1 k-point for the optics, 16 empty bands) and 4.6 min (27 empty bands) on 4 vCPUs (AMD EPYC).", "Together these used 25 vCPU-minutes."]}}